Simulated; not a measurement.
{"formula": "KLiHfCl6", "space_group": "P-31c", "property": "Bader charges", "method": {"name": "r²SCAN+rVV10, with Bader's analysis of the density", "program": "our DFT code", "known_error": "In our tests on over 100 crystals, our DFT code's and VASP's mean charges of an element differed by 0.01 e in the median, and by about 0.3 e at most, in perchlorates, where our DFT code's match a calculation with all the electrons."}, "notes": ["A Bader charge is not an oxidation state: in a salt it's usually smaller, and in an alloy it also counts how the atoms share the space.", "Our own script averages the atoms' charges, and gives any maximum of the density on a bond between two like atoms of a non-metal or metalloid to those atoms.", "The values leave out spin–orbit coupling.", "The remaining notes are on the crystal's structure and ground state.", "The gap of a halide in r²SCAN+rVV10 is typically 25 to 35% too narrow, by our tests."], "values": {"mean_charges_e": {"K": 0.88, "Li": 0.91, "Hf": 2.52, "Cl": -0.72}, "mean_basin_volumes_Å3": {"K": 21.6, "Li": 3.6, "Hf": 11.4, "Cl": 33.6}}, "structure": {"cell": {"a": 6.496, "c": 13.368}, "sites": [["K", "2b", 0, 0, 0], ["Li", "2c", "1/3", "2/3", 0.25], ["Hf", "2d", "2/3", "1/3", 0.25], ["Cl", "12i", 0.0109, 0.3745, 0.6439]], "relaxed_in": "r²SCAN+rVV10", "starting_structure": "a calculated one from the Alexandria database"}, "ground_state": {"method": "r²SCAN+rVV10", "program": "our DFT code", "energy_above_hull_meV_per_atom": 18, "magnetic_order": "none"}, "notes_on_the_results": {"notes": ["The basins leave out 2% of the cell, where the density is under 0.001 electrons per bohr³."]}, "run_times": {"this_property": ["Our DFT code, r²SCAN+rVV10 single point with Bader charges (18 atoms, 108 k-points): 21 s on 16 vCPUs (Intel Xeon)."]}}